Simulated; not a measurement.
{"material": "CdS₀.₀₆₂₅Se₀.₉₃₇₅/AlSb on Zn₀.₅₆₂₅Mg₀.₄₃₇₅Te(110)", "family": "junctions between semiconductors of different families", "design": {"substrate": "Zn0.5625Mg0.4375Te", "face": "110", "first": "CdS0.0625Se0.9375", "second": "AlSb"}, "junction": "CdS₀.₀₆₂₅Se₀.₉₃₇₅/AlSb on Zn₀.₅₆₂₅Mg₀.₄₃₇₅Te(110)", "substrate": "Zn0.5625Mg0.4375Te", "face": "110", "method": "VASP. Each layer is strained to the substrate's lattice and relaxed in r²SCAN+rVV10. Its band edges are HSE06's, plus the shift that spin–orbit coupling gives the valence edge in r²SCAN. A superlattice of the two, relaxed in r²SCAN, lines them up. An alloy's conduction edge is the centre of its lowest unfolded valley. Its valence edge comes from the centre of its cell's three top levels, split again by the standard three-band formula, with its parents' calculated splitting under this strain and the cell's own strength of spin–orbit coupling.", "check_against_measurements": {"summary": "Against 14 measured junctions between families, the barrier for holes missed by 0.38 eV on average and by up to 0.75. Ten have germanium or its tin alloy as one side, six of them from one laboratory, and all ten steps came out too large in size. Only two join a III–V to a II–VI, and both came out about 0.2 eV too small. The other two, with silicon and copper chloride, came out 0.6 eV too small, and silicon-rich layers were left out of these rules after that was seen. Ten were measured on (001), where the offset depends on the interface's make-up, and all were calculated on (110). Barriers for electrons missed by 0.34 on average, their changes were no better than predicting none, and the gaps weren't scored.", "properties": {"barrier for holes": {"bar": "missed, with values 0.38 eV off on average against a bar of 0.34, though its error in a change is 0.17 where predicting no change has 0.49", "least_change_taken_as_resolved": "0.65 eV"}}, "failed": {"barrier for electrons": "an error in a change of 0.34 eV, against a bar of 0.17 and 0.33 for predicting no change"}}, "limits": "The atoms are at rest and the interfaces abrupt. Each layer is taken as coherent and uniform, whether or not it could be grown so. This method's gaps are mostly too small, by up to about 0.3 eV in cubic III–V compounds, 0.5 in cubic II–VI ones and 0.9 in ZnO, so it can close a narrow gap that is really open. Real interfaces between families mix and dope each other, which is left out. Against the centre of the top levels in cells of 256 atoms, in r²SCAN without spin–orbit coupling, an alloy's valence edge was mostly within 0.04 eV, but up to 0.12 too low in alloys of very unlike anions, whose highest, partly localised level lay up to 0.18 above it. The small cell also mixes the valleys, so the conduction edge can lie 0.3 eV above the cell's lowest level, and is then uncertain by about 0.1.", "definition": "A barrier is the step in energy that a carrier meets in passing from the first layer into the second, as the mean of the superlattice's two interfaces. For electrons it is the second layer's conduction edge less the first's, and for holes the first layer's valence edge less the second's.", "barriers_eV": {"HSE06": {"electrons": 1.394, "holes": -1.059}, "HSE06 with spin–orbit coupling": {"electrons": 1.394, "holes": -1.154}}, "alignment_as_calculated": "of type II, with electrons in the first layer and holes in the second, whose edges lie 0.09 eV apart (within the method's error of touching)", "first_layer": {"material": "CdS0.0625Se0.9375", "cell": "one special quasirandom structure of 32 atoms", "unstrained_a_by_Vegards_law_A": 6.1, "mean_strain_in_plane_percent": 2.41, "strain_along_growth_axis_percent": -2.43, "mean_tensile_stress_in_plane_GPa": 1.9, "mean_bond_lengths_A": {"Cd–S": 2.582, "Cd–Se": 2.669}, "band_gap_eV": {"HSE06": 1.308, "HSE06 with spin–orbit coupling": 1.243}, "HSE06_valleys_above_conduction_edge_eV": {"Γ": [0.0], "L": [1.75, 1.75, 2.03, 2.03], "X": [2.55, 2.55, 2.47], "Δ": [2.65, 2.65, 2.57]}, "splitting_of_top_two_valence_bands_from_its_parents_under_this_strain_eV": 0.166, "small_cells_own_highest_level_above_the_valence_edge_eV": 0.002, "structure_before_relaxing": {"cell_A": [[8.835, 0.0, 0.0], [0.0, 12.494, 0.0], [0.0, 0.0, 8.504]], "symbols": ["Cd", "S", "Cd", "Se", "Cd", "Se", "Cd", "Se", "Cd", "Se", "Cd", "Se", "Cd", "Se", "Cd", "Se", "Cd", "Se", "Cd", "Se", "Cd", "Se", "Cd", "Se", "Cd", "Se", "Cd", "Se", "Cd", "Se", "Cd", "Se"], "positions_A": [[0.0, 0.0, 1.063], [0.0, 1.562, 3.189], [2.209, 3.124, 3.189], [2.209, 4.685, 1.063], [0.0, 0.0, 5.315], [0.0, 1.562, 7.441], [2.209, 3.124, 7.441], [2.209, 4.685, 5.315], [0.0, 6.247, 1.063], [0.0, 7.809, 3.189], [2.209, 9.37, 3.189], [2.209, 10.932, 1.063], [0.0, 6.247, 5.315], [0.0, 7.809, 7.441], [2.209, 9.37, 7.441], [2.209, 10.932, 5.315], [4.417, 0.0, 1.063], [4.417, 1.562, 3.189], [6.626, 3.124, 3.189], [6.626, 4.685, 1.063], [4.417, 0.0, 5.315], [4.417, 1.562, 7.441], [6.626, 3.124, 7.441], [6.626, 4.685, 5.315], [4.417, 6.247, 1.063], [4.417, 7.809, 3.189], [6.626, 9.37, 3.189], [6.626, 10.932, 1.063], [4.417, 6.247, 5.315], [4.417, 7.809, 7.441], [6.626, 9.37, 7.441], [6.626, 10.932, 5.315]]}, "structure_after_relaxing": {"cell_A": [[8.835, 0.0, 0.0], [0.0, 12.494, 0.0], [0.0, 0.0, 8.417]], "symbols": ["Cd", "S", "Cd", "Se", "Cd", "Se", "Cd", "Se", "Cd", "Se", "Cd", "Se", "Cd", "Se", "Cd", "Se", "Cd", "Se", "Cd", "Se", "Cd", "Se", "Cd", "Se", "Cd", "Se", "Cd", "Se", "Cd", "Se", "Cd", "Se"], "positions_A": [[-0.0, 0.025, 1.109], [0.0, 1.587, 3.156], [2.144, 3.036, 3.156], [2.201, 4.697, 1.068], [-0.0, 0.025, 5.204], [0.0, 1.589, 7.365], [2.208, 3.094, 7.365], [2.201, 4.697, 5.244], [-0.0, 6.213, 1.051], [0.0, 7.84, 3.156], [2.209, 9.344, 3.156], [2.195, 10.982, 1.059], [0.0, 6.213, 5.262], [0.0, 7.841, 7.365], [2.204, 9.356, 7.365], [2.195, 10.982, 5.253], [4.417, -0.03, 1.058], [4.417, 1.603, 3.156], [6.69, 3.036, 3.156], [6.634, 4.697, 1.068], [4.417, -0.03, 5.255], [4.417, 1.591, 7.365], [6.627, 3.094, 7.365], [6.634, 4.697, 5.244], [4.417, 6.2, 1.058], [4.417, 7.839, 3.156], [6.626, 9.344, 3.156], [6.64, 10.982, 1.059], [4.417, 6.2, 5.255], [4.417, 7.837, 7.365], [6.63, 9.356, 7.365], [6.64, 10.982, 5.253]]}}, "second_layer": {"material": "AlSb", "cell": "four atoms", "unstrained_a_by_Vegards_law_A": 6.165, "mean_strain_in_plane_percent": 1.33, "strain_along_growth_axis_percent": -0.77, "mean_tensile_stress_in_plane_GPa": 1.5, "mean_bond_lengths_A": {"Al–Sb": 2.687}, "band_gap_eV": {"HSE06": 1.643, "HSE06 with spin–orbit coupling": 1.483}, "HSE06_valleys_above_conduction_edge_eV": {"Δ": [-0.0, -0.0, 0.04], "L": [0.01, 0.01, 0.19, 0.19], "X": [0.04, 0.04, 0.02], "Γ": [0.3]}, "r2SCAN_splitting_of_top_two_valence_bands_eV": 0.117, "structure_before_relaxing": {"cell_A": [[4.417, 0.0, 0.0], [0.0, 6.247, 0.0], [0.0, 0.0, 4.325]], "symbols": ["Al", "Sb", "Al", "Sb"], "positions_A": [[0.0, 0.0, 1.081], [0.0, 1.562, 3.244], [2.209, 3.124, 3.244], [2.209, 4.685, 1.081]]}, "structure_after_relaxing": {"cell_A": [[4.417, 0.0, 0.0], [0.0, 6.247, 0.0], [0.0, 0.0, 4.326]], "symbols": ["Al", "Sb", "Al", "Sb"], "positions_A": [[-0.0, -0.009, 1.081], [0.0, 1.571, 3.244], [2.209, 3.114, 3.244], [2.209, 4.695, 1.081]]}}, "superlattice_before_relaxing": {"cell_A": [[8.835, 0.0, 0.0], [0.0, 12.494, 0.0], [0.0, 0.0, 34.137]], "symbols": ["Cd", "S", "Cd", "Se", "Cd", "Se", "Cd", "Se", "Cd", "Se", "Cd", "Se", "Cd", "Se", "Cd", "Se", "Cd", "Se", "Cd", "Se", "Cd", "Se", "Cd", "Se", "Cd", "Se", "Cd", "Se", "Cd", "Se", "Cd", "Se", "Cd", "S", "Cd", "Se", "Cd", "Se", "Cd", "Se", "Cd", "Se", "Cd", "Se", "Cd", "Se", "Cd", "Se", "Cd", "Se", "Cd", "Se", "Cd", "Se", "Cd", "Se", "Cd", "Se", "Cd", "Se", "Cd", "Se", "Cd", "Se", "Al", "Sb", "Al", "Sb", "Al", "Sb", "Al", "Sb", "Al", "Sb", "Al", "Sb", "Al", "Sb", "Al", "Sb", "Al", "Sb", "Al", "Sb", "Al", "Sb", "Al", "Sb", "Al", "Sb", "Al", "Sb", "Al", "Sb", "Al", "Sb", "Al", "Sb", "Al", "Sb", "Al", "Sb", "Al", "Sb", "Al", "Sb", "Al", "Sb", "Al", "Sb", "Al", "Sb", "Al", "Sb", "Al", "Sb", "Al", "Sb", "Al", "Sb", "Al", "Sb", "Al", "Sb", "Al", "Sb", "Al", "Sb"], "positions_A": [[8.835, 0.025, 1.109], [8.835, 1.587, 3.156], [2.144, 3.036, 3.156], [2.201, 4.697, 1.068], [8.835, 0.025, 5.204], [8.835, 1.589, 7.365], [2.208, 3.094, 7.365], [2.201, 4.697, 5.244], [8.835, 6.213, 1.051], [8.835, 7.84, 3.156], [2.209, 9.344, 3.156], [2.195, 10.982, 1.059], [8.835, 6.213, 5.262], [8.835, 7.841, 7.365], [2.204, 9.356, 7.365], [2.195, 10.982, 5.253], [4.417, 12.464, 1.058], [4.417, 1.603, 3.156], [6.69, 3.036, 3.156], [6.634, 4.697, 1.068], [4.417, 12.464, 5.255], [4.417, 1.591, 7.365], [6.627, 3.094, 7.365], [6.634, 4.697, 5.244], [4.417, 6.2, 1.058], [4.417, 7.839, 3.156], [6.626, 9.344, 3.156], [6.64, 10.982, 1.059], [4.417, 6.2, 5.255], [4.417, 7.837, 7.365], [6.63, 9.356, 7.365], [6.64, 10.982, 5.253], [8.835, 0.025, 9.526], [8.835, 1.587, 11.573], [2.144, 3.036, 11.573], [2.201, 4.697, 9.485], [8.835, 0.025, 13.621], [8.835, 1.589, 15.782], [2.208, 3.094, 15.781], [2.201, 4.697, 13.661], [8.835, 6.213, 9.468], [8.835, 7.84, 11.573], [2.209, 9.344, 11.573], [2.195, 10.982, 9.476], [8.835, 6.213, 13.678], [8.835, 7.841, 15.782], [2.204, 9.356, 15.781], [2.195, 10.982, 13.67], [4.417, 12.464, 9.475], [4.417, 1.603, 11.573], [6.69, 3.036, 11.573], [6.634, 4.697, 9.485], [4.417, 12.464, 13.671], [4.417, 1.591, 15.782], [6.627, 3.094, 15.781], [6.634, 4.697, 13.661], [4.417, 6.2, 9.475], [4.417, 7.839, 11.573], [6.626, 9.344, 11.573], [6.64, 10.982, 9.476], [4.417, 6.2, 13.672], [4.417, 7.837, 15.782], [6.63, 9.356, 15.781], [6.64, 10.982, 13.67], [0.0, 12.485, 17.915], [0.0, 1.571, 20.078], [2.209, 3.114, 20.078], [2.209, 4.695, 17.915], [0.0, 12.485, 22.241], [0.0, 1.571, 24.404], [2.209, 3.114, 24.404], [2.209, 4.695, 22.241], [0.0, 12.485, 26.567], [0.0, 1.571, 28.73], [2.209, 3.114, 28.73], [2.209, 4.695, 26.567], [0.0, 12.485, 30.893], [0.0, 1.571, 33.055], [2.209, 3.114, 33.055], [2.209, 4.695, 30.893], [0.0, 6.238, 17.915], [0.0, 7.818, 20.078], [2.209, 9.361, 20.078], [2.209, 10.942, 17.915], [0.0, 6.238, 22.241], [0.0, 7.818, 24.404], [2.209, 9.361, 24.404], [2.209, 10.942, 22.241], [0.0, 6.238, 26.567], [0.0, 7.818, 28.73], [2.209, 9.361, 28.73], [2.209, 10.942, 26.567], [0.0, 6.238, 30.893], [0.0, 7.818, 33.055], [2.209, 9.361, 33.055], [2.209, 10.942, 30.893], [4.417, 12.485, 17.915], [4.417, 1.571, 20.078], [6.626, 3.114, 20.078], [6.626, 4.695, 17.915], [4.417, 12.485, 22.241], [4.417, 1.571, 24.404], [6.626, 3.114, 24.404], [6.626, 4.695, 22.241], [4.417, 12.485, 26.567], [4.417, 1.571, 28.73], [6.626, 3.114, 28.73], [6.626, 4.695, 26.567], [4.417, 12.485, 30.893], [4.417, 1.571, 33.055], [6.626, 3.114, 33.055], [6.626, 4.695, 30.893], [4.417, 6.238, 17.915], [4.417, 7.818, 20.078], [6.626, 9.361, 20.078], [6.626, 10.942, 17.915], [4.417, 6.238, 22.241], [4.417, 7.818, 24.404], [6.626, 9.361, 24.404], [6.626, 10.942, 22.241], [4.417, 6.238, 26.567], [4.417, 7.818, 28.73], [6.626, 9.361, 28.73], [6.626, 10.942, 26.567], [4.417, 6.238, 30.893], [4.417, 7.818, 33.055], [6.626, 9.361, 33.055], [6.626, 10.942, 30.893]]}, "superlattice_after_relaxing": {"cell_A": [[8.835, 0.0, 0.0], [0.0, 12.494, 0.0], [0.0, 0.0, 34.137]], "symbols": ["Cd", "S", "Cd", "Se", "Cd", "Se", "Cd", "Se", "Cd", "Se", "Cd", "Se", "Cd", "Se", "Cd", "Se", "Cd", "Se", "Cd", "Se", "Cd", "Se", "Cd", "Se", "Cd", "Se", "Cd", "Se", "Cd", "Se", "Cd", "Se", "Cd", "S", "Cd", "Se", "Cd", "Se", "Cd", "Se", "Cd", "Se", "Cd", "Se", "Cd", "Se", "Cd", "Se", "Cd", "Se", "Cd", "Se", "Cd", "Se", "Cd", "Se", "Cd", "Se", "Cd", "Se", "Cd", "Se", "Cd", "Se", "Al", "Sb", "Al", "Sb", "Al", "Sb", "Al", "Sb", "Al", "Sb", "Al", "Sb", "Al", "Sb", "Al", "Sb", "Al", "Sb", "Al", "Sb", "Al", "Sb", "Al", "Sb", "Al", "Sb", "Al", "Sb", "Al", "Sb", "Al", "Sb", "Al", "Sb", "Al", "Sb", "Al", "Sb", "Al", "Sb", "Al", "Sb", "Al", "Sb", "Al", "Sb", "Al", "Sb", "Al", "Sb", "Al", "Sb", "Al", "Sb", "Al", "Sb", "Al", "Sb", "Al", "Sb", "Al", "Sb", "Al", "Sb"], "positions_A": [[8.835, -0.036, 0.988], [8.835, 1.371, 3.169], [2.146, 2.81, 3.108], [2.2, 4.525, 1.008], [8.835, -0.188, 5.216], [8.835, 1.379, 7.373], [2.21, 2.892, 7.336], [2.201, 4.478, 5.197], [8.835, 6.148, 0.916], [8.835, 7.616, 3.16], [2.209, 9.115, 3.109], [2.197, 10.81, 1.003], [8.835, 6.001, 5.272], [8.835, 7.627, 7.377], [2.205, 9.151, 7.334], [2.196, 10.763, 5.205], [4.417, 12.402, 0.917], [4.417, 1.38, 3.156], [6.689, 2.81, 3.108], [6.634, 4.525, 1.008], [4.417, 12.254, 5.262], [4.417, 1.377, 7.376], [6.625, 2.892, 7.336], [6.633, 4.478, 5.197], [4.417, 6.134, 0.928], [4.417, 7.617, 3.164], [6.626, 9.115, 3.109], [6.638, 10.81, 1.003], [4.417, 5.989, 5.265], [4.417, 7.623, 7.377], [6.63, 9.151, 7.334], [6.639, 10.763, 5.205], [8.835, -0.186, 9.537], [8.835, 1.366, 11.599], [2.143, 2.823, 11.559], [2.201, 4.483, 9.47], [8.835, -0.201, 13.648], [8.835, 1.421, 15.821], [2.207, 3.032, 15.923], [2.198, 4.464, 13.658], [8.835, 6.01, 9.495], [8.835, 7.618, 11.622], [2.209, 9.131, 11.558], [2.197, 10.766, 9.459], [8.835, 5.979, 13.727], [8.835, 7.67, 15.837], [2.208, 9.285, 15.903], [2.194, 10.763, 13.659], [4.417, 12.261, 9.501], [4.417, 1.383, 11.618], [6.692, 2.823, 11.559], [6.633, 4.483, 9.47], [4.417, 12.238, 13.718], [4.417, 1.422, 15.842], [6.627, 3.032, 15.923], [6.637, 4.464, 13.658], [4.417, 5.998, 9.501], [4.417, 7.617, 11.62], [6.626, 9.131, 11.558], [6.638, 10.766, 9.459], [4.417, 5.956, 13.71], [4.417, 7.663, 15.819], [6.627, 9.285, 15.903], [6.64, 10.763, 13.659], [-0.0, 12.633, 17.899], [-0.0, 1.77, 20.04], [2.208, 3.317, 20.121], [2.21, 4.885, 17.977], [-0.0, 12.684, 22.216], [0.0, 1.769, 24.385], [2.208, 3.312, 24.431], [2.208, 4.894, 22.276], [0.0, 12.684, 26.549], [0.0, 1.77, 28.709], [2.209, 3.313, 28.758], [2.208, 4.893, 26.591], [0.0, 12.68, 30.863], [0.0, 1.753, 33.011], [2.207, 3.265, 33.058], [2.209, 4.9, 30.926], [-0.0, 6.392, 17.915], [-0.0, 8.02, 20.052], [2.208, 9.564, 20.122], [2.21, 11.125, 17.973], [-0.0, 6.436, 22.22], [-0.0, 8.017, 24.385], [2.208, 9.559, 24.431], [2.208, 11.142, 22.276], [0.0, 6.435, 26.544], [0.0, 8.018, 28.697], [2.209, 9.559, 28.755], [2.208, 11.141, 26.59], [0.0, 6.443, 30.853], [0.0, 8.005, 33.0], [2.206, 9.519, 33.069], [2.211, 11.14, 30.926], [4.417, 12.636, 17.916], [4.417, 1.773, 20.051], [6.626, 3.317, 20.121], [6.625, 4.885, 17.977], [4.417, 12.683, 22.22], [4.417, 1.77, 24.385], [6.626, 3.312, 24.431], [6.626, 4.894, 22.276], [4.417, 12.683, 26.544], [4.417, 1.772, 28.697], [6.626, 3.313, 28.758], [6.626, 4.893, 26.591], [4.417, 12.687, 30.85], [4.417, 1.757, 32.994], [6.628, 3.265, 33.058], [6.625, 4.9, 30.926], [4.417, 6.397, 17.906], [4.417, 8.021, 20.048], [6.626, 9.564, 20.122], [6.625, 11.125, 17.973], [4.417, 6.435, 22.218], [4.417, 8.017, 24.385], [6.626, 9.559, 24.431], [6.626, 11.142, 22.276], [4.417, 6.434, 26.546], [4.417, 8.018, 28.7], [6.626, 9.559, 28.755], [6.626, 11.141, 26.59], [4.417, 6.447, 30.861], [4.417, 8.004, 33.016], [6.629, 9.519, 33.069], [6.624, 11.14, 30.926]]}, "run_times": ["r²SCAN+rVV10 relaxation of a strained layer in VASP, 2 runs (4 to 32 atoms): 109 to 2,341 s each on 16 vCPUs (AMD EPYC, Intel Xeon).", "r²SCAN and HSE06 levels of a strained layer in VASP, 2 runs (4 to 32 atoms): 77 to 3,245 s each on 16 vCPUs (AMD EPYC).", "r²SCAN levels of a strained layer, without and with spin–orbit coupling, in VASP, 2 runs (4 to 32 atoms): 103 to 1,211 s each on 16 vCPUs (AMD EPYC).", "r²SCAN relaxation of the superlattice in VASP (128 atoms): 2,951 s on 60 vCPUs (AMD EPYC)."]}